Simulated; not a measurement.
{"formula": "Cs2BaMnBr6", "space_group": "Fm-3m", "property": "magnetic ground state among collinear orders", "method": {"name": "r²SCAN+U+rVV10 (U = 1.7 eV on Mn)", "program": "dft", "known_error": "On oxides and halides with a U in our tests, it told rightly whether a magnet has a net moment or is an antiferromagnet in 158 of 184, missed measured ordered moments by 0.3 μB on average, and gave an order to 10 of 11 that really have none. Its competing phases and elements may have used any of our builds. Put on one zero, their energies agreed within 0.13 meV per atom in nine of ten, but about one magnetic run in fifty ended in another state."}, "notes": ["The moments are spins alone, and a site's is that within a sphere whose radius is about 0.4 of its atom's shortest bond.", "In our tests on five chlorides and bromides, the gap in r²SCAN with a U was up to 1.5 eV too narrow."], "caution": "Some of these results are doubtful; see the notes after them.", "values": {"magnetic_order": "antiferromagnetic", "kind_of_order_is_decided_in_this_method": true, "net_moment_μB_per_formula_unit": 0.0, "site_moments_μB": {"Mn": [4.54, -4.54]}, "list_of_orders": [{"order": "the ground state's order (spins opposed in half of the Mn–Mn pairs at 8.15 Å)", "energy_meV_per_magnetic_atom": -1.9}, {"order": "spins opposed in 2/3 of the Mn–Mn pairs at 8.15 Å", "energy_meV_per_magnetic_atom": -0.1}, {"order": "parallel spins", "energy_meV_per_magnetic_atom": 0}]}, "structure": {"cell": {"a": 11.52}, "sites": [["Cs", "8c", 0.25, 0.25, 0.25], ["Ba", "4a", 0, 0, 0], ["Mn", "4b", 0.5, 0.5, 0.5], ["Br", "24e", 0.2686, 0, 0]], "relaxed_in": "r²SCAN+U+rVV10 (U = 1.7 eV on Mn)", "starting_structure": "a calculated one from the Alexandria database"}, "ground_state": {"method": "r²SCAN+U+rVV10", "program": "dft", "energy_above_hull_meV_per_atom": 68}, "notes_on_the_results": {"notes": ["By their coarse meshes of k-points, the list's energies can be several meV off.", "Spins are opposed in half of the Mn–Mn pairs at 8.15 Å and in all at 11.52 Å. The spins form alternating (111) layers, 6.7 Å apart. With its spins parallel, the net moment is 5.00 μB per formula unit, which counts the spin outside the spheres too. The spins lie 8.1 Å or more apart and hardly couple, so they would be paramagnetic at all but the lowest temperatures.", "This is the lowest state found from three collinear starts. The list's distances and energies, per Mn, are from rougher runs with fewer k-points, on the structure relaxed from parallel spins. With the full k-points, and relaxed only where that promised a gain, this state lies 0.7 meV per Mn below parallel spins. Relaxing this order promised next to no gain, so its structure is the one to which the parallel start relaxed."]}}